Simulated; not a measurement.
{"formula": "Y3O3S", "space_group": "R-3", "property": "band gap under pressure", "method": {"name": "r²SCAN, from cells of slightly less and more volume with the shape and atoms relaxed, at 0 K", "program": "dft", "known_error": "In our tests of r²SCAN on nine mostly stiff crystals without moments, the gap's dE/d ln V was on average 1.0 eV from the measured one and its dE/dP 7 meV per GPa, though a soft crystal's error per GPa can be many times that."}, "structure": {"cell": {"a": 6.538, "c": 19.648}, "sites": [["Y", "18f", -0.0003, 0.3337, 0.427], ["O", "18f", 0.0009, 0.6695, 0.1228], ["S", "6c", 0, 0, 0.3332]], "relaxed_in": "r²SCAN", "starting_structure": "a calculated one from the Alexandria database"}, "values": {"gap_slope_with_pressure_meV_per_GPa": 25.5, "gap_slope_with_log_volume_eV": -2.86, "least_direct_gap_slope_with_log_volume_eV": -2.51, "hydrostatic_bulk_modulus_GPa": 112}, "ground_state": {"method": "r²SCAN", "program": "dft", "energy_above_hull_meV_per_atom": 28, "band_gap_eV": 0.94, "magnetic_order": "none"}, "notes_on_the_results": {"notes": ["With 2% less and more volume (steps of 0.02 in ln V), and the shape and atoms relaxed, the pressure changes by +2.34 and −2.15 GPa, which is a bulk modulus of 112 GPa. Each 1% of volume changes a by 0.29% and c by 0.42%.", "The r²SCAN gap changes by +57 meV when squeezed and by −57 meV when stretched, so dE/d ln V is −2.86 eV and dE/dP is 25.5 meV per GPa.", "The least direct gap changes by +50 meV when squeezed and by −51 meV when stretched, so its dE/d ln V is −2.51 eV and its dE/dP is 22.4 meV per GPa.", "The remaining notes are on the crystal's structure and ground state.", "At its size, the gap in r²SCAN is typically 20 to 40% too narrow, by our tests, and can be under half the real one."]}, "run_times": {"this_property": ["r²SCAN relaxation in a fixed cell, 5 runs (14 atoms, 196 k-points): from 10 s (4 steps) to 21 s (2 steps) on 16 vCPUs, summing to 67 s.", "r²SCAN single point with band energies, 2 runs (14 atoms, bands at 40 k-points): 17 s (50 k-points) and 20 s (100 k-points) on 4 vCPUs (Intel Xeon).", "r²SCAN single point with band energies (14 atoms, 100 k-points, bands at 40 k-points): 14 s on 16 vCPUs (Intel Xeon).", "Together these used 24 vCPU-minutes."]}}